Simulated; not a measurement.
{"formula": "MgSiO3", "space_group": "Pna2_1", "property": "effective masses", "method": {"name": "r²SCAN without spin–orbit coupling or phonons, as the bare bands' conductivity masses, averaged over each edge's carriers at 300 K", "program": "The DFT code and BoltzTraP2 26.3.1", "known_error": "We have no test on bands as narrow as its holes', whose masses depend strongly on the functional, and whose real carriers often hop as small polarons, while in our tests the electrons' masses of 12 semiconductors were 8% off HSE06's."}, "notes": ["A carrier's mass is the harmonic mean over directions.", "The distance to the next band is the least at one k-point, among the states within 0.1 eV of the edge.", "A density-of-states mass gives the effective density of states at 300 K, and can lie under the conductivity mass where a band isn't parabolic.", "The remaining notes are on the crystal's structure and ground state.", "The gap in r²SCAN is typically 20 to 30% too narrow, by our tests."], "structure": {"cell": {"a": 5.199, "b": 8.83, "c": 9.158}, "sites": [["Mg", "4a", 0.2191, 0.1528, 0], ["Mg", "4a", 0.2192, 0.5085, 0.0049], ["Si", "4a", 0.0678, 0.3383, 0.2988], ["Si", "4a", 0.1288, 0.8391, 0.2037], ["O", "4a", 0.0391, 0.9904, 0.1228], ["O", "4a", 0.0596, 0.3367, 0.1226], ["O", "4a", 0.1012, 0.496, 0.3794], ["O", "4a", 0.0757, 0.2948, 0.6489], ["O", "4a", 0.1177, 0.841, 0.3807], ["O", "4a", 0.2227, 0.7121, 0.859]], "relaxed_in": "r²SCAN", "starting_structure": "a calculated one from the Alexandria database"}, "values": {"electron_mass_mₑ": 0.44, "electron_masses_by_direction_mₑ": {"along a": 0.42, "along b": 0.45, "along c": 0.47}, "electron_density_of_states_mass_mₑ": 0.44, "effective_density_of_conduction_states_at_300_K_per_cm3": 7.3e+18, "conduction_bottom_at": "Γ", "distance_to_the_next_conduction_band_eV": 1.69, "hole_mass_mₑ": 6.2, "hole_masses_by_direction_mₑ": {"along a": 3.7, "along c": 6.8, "along b": 15}, "hole_density_of_states_mass_mₑ": 5.4, "effective_density_of_valence_states_at_300_K_per_cm3": 3.1e+20, "valence_top_at": "Γ", "distance_to_the_next_valence_band_eV": 0.0}, "ground_state": {"method": "r²SCAN", "program": "dft", "energy_above_hull_meV_per_atom": 7, "magnetic_order": "none"}, "notes_on_the_results": {"notes": ["The remaining notes are on the crystal's structure and ground state.", "The crystal lies 7 meV per atom above another structure of this formula, a measured one (COD 1548551) in space group P2_1/c."]}, "run_times": {"this_property": ["r²SCAN single point with band energies, 5 runs (40 atoms, 24 k-points): from 13 s (bands at 35 k-points) to 3.0 min (bands at 320 k-points) on 16 vCPUs, summing to 6.7 min.", "BoltzTraP2, band interpolation and Boltzmann transport (40 atoms, 6 bands, 206 irreducible k-points): 5 s on 4 vCPUs (AMD EPYC).", "Together these used 1.8 vCPU-hours."]}}